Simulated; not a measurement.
{"formula": "Tl4MgNi4O12", "space_group": "P1", "property": "Bader charges", "method": {"name": "r²SCAN+U (U = 2.4 eV on Ni), with Bader's analysis of the density", "program": "our DFT code", "known_error": "In our tests on over 100 crystals, our DFT code's and VASP's mean charges of an element differed by 0.01 e in the median, and by about 0.3 e at most, in perchlorates, where our DFT code's match a calculation with all the electrons."}, "notes": ["Sites are numbered by element in the order of the structure's list, and are given only where an element's atoms differ by 0.05 e or more.", "A Bader charge is not an oxidation state: in a salt it's usually smaller, and in an alloy it also counts how the atoms share the space.", "Our own script averages the atoms' charges, and gives any maximum of the density on a bond between two like atoms of a non-metal or metalloid to those atoms.", "The values leave out spin–orbit coupling.", "The remaining notes are on the crystal's structure and ground state.", "In our tests on oxides of divalent Mn or Ni, the gap in r²SCAN with a U was mostly too narrow, by up to 1.8 eV.", "r²SCAN+U can choose the wrong magnetic order, or give one to a crystal that really has none."], "structure": {"cell": {"a": 5.398, "b": 5.528, "c": 8.385, "alpha": 83.73, "beta": 85.35, "gamma": 84.08}, "sites": [["Tl", "1a", 0, 0, 0], ["Tl", "1a", 0.0156, 0.1905, 0.589], ["Tl", "1a", 0.4631, 0.5225, 0.9842], ["Tl", "1a", 0.5307, 0.6201, 0.517], ["Mg", "1a", 0.0681, 0.8602, 0.3548], ["Ni", "1a", 0.5031, 0.0838, 0.2518], ["Ni", "1a", 0.5005, 0.0868, 0.7857], ["Ni", "1a", 0.9293, 0.4833, 0.2208], ["Ni", "1a", 0.9886, 0.6052, 0.7667], ["O", "1a", 0.1117, 0.5715, 0.5429], ["O", "1a", 0.127, 0.1871, 0.196], ["O", "1a", 0.1731, 0.2987, 0.8246], ["O", "1a", 0.2116, 0.6702, 0.1779], ["O", "1a", 0.28, 0.8101, 0.8234], ["O", "1a", 0.3338, 0.9916, 0.4659], ["O", "1a", 0.5964, 0.132, 0.0153], ["O", "1a", 0.6778, 0.3925, 0.7157], ["O", "1a", 0.7059, 0.3047, 0.352], ["O", "1a", 0.7469, 0.7772, 0.2962], ["O", "1a", 0.7932, 0.8926, 0.6923], ["O", "1a", 0.8496, 0.6227, 0.9846]], "relaxed_in": "r²SCAN+U (U = 2.4 eV on Ni)", "starting_structure": "a calculated one from the Alexandria database"}, "values": {"mean_charges_e": {"Tl": 1.57, "Mg": 1.74, "Ni": 1.36, "O": -1.12}, "charges_of_unlike_sites_e": {"Tl1": 1.58, "Tl2": 1.5, "Tl3": 1.6, "Tl4": 1.58, "Ni1": 1.32, "Ni2": 1.32, "Ni3": 1.38, "Ni4": 1.43, "O1": -1.14, "O2": -1.16, "O3": -1.1, "O4": -1.17, "O5": -1.11, "O6": -1.18, "O7": -1.1, "O8": -1.09, "O9": -1.07, "O10": -1.21, "O11": -1.07, "O12": -1.05}, "mean_basin_volumes_Å3": {"Tl": 15.7, "Mg": 4.7, "Ni": 9.0, "O": 11.9}}, "ground_state": {"method": "r²SCAN+U", "program": "our DFT code", "energy_above_hull_meV_per_atom": 175, "magnetic_order": "antiferromagnetic"}, "run_times": {"this_property": ["Our DFT code, r²SCAN+U single point with Bader charges (42 atoms, 96 k-points, spin-polarised): 6.9 min on 16 vCPUs (Intel Xeon)."]}}